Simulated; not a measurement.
{"formula": "Ni2Rh5Pt", "space_group": "I4/mmm", "property": "plasma frequency and Fermi velocity", "method": {"name": "r²SCAN", "program": "The DFT code and BoltzTraP2 26.3.1", "known_error": "In our tests on 28 metals, its plasma frequencies missed the measured ones by 13% in the median and were mostly too high, most of all in the magnets Fe and FeSn, at 1.7 and 2.6 times the measured."}, "notes": ["BoltzTraP2 interpolated the bands from 2844 irreducible k-points. The sums over the Fermi surface are at 300 K, without spin–orbit coupling. The plasma frequency is Drude's, unscreened. All electrons are taken to have one mean free path λ, which isn't calculated. Correlations that make electrons heavier are left out.", "These are the figures of the magnetic order that is given, and can change much with that order.", "The remaining notes are on the crystal's structure and ground state.", "r²SCAN can give a metal moments that are too large, or that the real one lacks, and can choose the wrong order."], "values": {"plasma_frequency_eV": 6.83, "rms_fermi_velocity_1e5_m_per_s": 5.03, "resistivity_times_mean_free_path_1e-16_ohm_m2": 5.64, "lowest_plasma_frequency_eV": 6.77, "highest_plasma_frequency_eV": 6.96, "resistivity_times_mean_free_path_along_best_axis_1e-16_ohm_m2": 5.49, "resistivity_times_mean_free_path_along_worst_axis_1e-16_ohm_m2": 5.72, "spin_polarisation_of_current_percent": -9}, "structure": {"cell": {"a": 5.312, "c": 7.563}, "sites": [["Ni", "4c", 0, 0.5, 0], ["Rh", "2a", 0, 0, 0], ["Rh", "8f", 0.25, 0.25, 0.25], ["Pt", "2b", 0, 0, 0.5]], "relaxed_in": "r²SCAN", "starting_structure": "a calculated one from the Alexandria database"}, "ground_state": {"method": "r²SCAN", "program": "dft", "energy_above_hull_meV_per_atom": 34, "magnetic_order": "ferromagnetic"}, "notes_on_the_results": {"notes": ["The plasma frequency is 6.77 eV in the ab plane and 6.96 along c, with a root mean square of 6.83.", "The resistivity times λ is 5.72 × 10⁻¹⁶ Ω m² in the ab plane and 5.49 along c, with a harmonic mean of 5.64.", "The mean plasma frequency is 4.62 eV for the majority spin and 5.04 eV for the minority spin, which add in squares. In these sums the two spins have 0.31 and 0.64 states per eV and atom, with root-mean-square velocities of 5.97 and 4.51 × 10⁵ m/s. With one relaxation time, the current's spin polarisation is 9%, in favour of the minority spin."]}, "run_times": {"this_property": ["r²SCAN single point with band energies, 16 runs (8 atoms, 800 k-points, spin-polarised): from 11 s (bands at 180 k-points) to 36 s (bands at 320 k-points) on 16 vCPUs, summing to 6.1 min.", "BoltzTraP2, band interpolation and Boltzmann transport, 5 runs (8 atoms, 31 bands): from 14 s (405 irreducible k-points) to 60 s (2,844 irreducible k-points) on 4 vCPUs (AMD EPYC), summing to 2.1 min.", "Together these used 1.8 vCPU-hours."]}}